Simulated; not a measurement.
{"formula": "AgBrF5", "space_group": "P-1", "property": "orbital make-up of the electronic states", "method": {"name": "r²SCAN+rVV10, with Löwdin's projections of the states", "program": "our DFT code", "known_error": "In our tests on 61 crystals, our DFT code and VASP agreed within 0.05 eV on a centre and 1 point on a share nine times in ten, but another choice of orbitals often changes a share by 10 to 60% of itself, and typically moves a centre by 0.1 eV, or by 0.3 for an early metal's d and 0.7 for a metal's p."}, "notes": ["Our DFT code projects the states on free atoms' orbitals, made orthogonal by Löwdin's method, and our own script averages over energy, so counts and shares are approximate.", "A shell's centre is the mean energy of the middle 80% of its filled states, over all its element's atoms, and its marks are the means around their 10% and 90% points. Its count includes its share of the bonds, so a formally empty shell has one too.", "What a shell has below the lowest energy that is counted, as in the 2s bands of N, O and F, is left out, so its count can be short.", "Energies are from the valence-band top, and states are counted down to −12 eV. A shell may have gaps between its marks, so its centre is a mean and needn't be a level. Weight in a distant band can pull a mark far out, and the centre too.", "The shares of the highest filled and the lowest empty state are means over any states that are degenerate with them. Those within 0.3 eV can differ, since a flatter band nearby can outweigh that state.", "The rest of the states lies in shells that aren't named, such as most elements' outer s, or in no orbital, as between the atoms. Most metals' empty p shells aren't projected on, so their neighbours' counts and shares take in part of that weight.", "These states are calculated without spin–orbit coupling, which would split Br 4p.", "The remaining notes are on the crystal's structure and ground state.", "Without a U, the gap in r²SCAN+rVV10 of a compound with moments on an open d shell can be several times too narrow.", "r²SCAN+rVV10 can choose the wrong magnetic order, or give one to a crystal that really has none."], "caution": "The crystal's structure or ground state is in some doubt; see the notes after the results.", "structure": {"cell": {"a": 5.285, "b": 5.997, "c": 6.941, "alpha": 92.3, "beta": 98.66, "gamma": 98.71}, "sites": [["Ag", "1a", 0, 0, 0], ["Ag", "1f", 0.5, 0, 0.5], ["Br", "2i", 0.2485, 0.5328, 0.7551], ["F", "2i", 0.2191, 0.4096, 0.9918], ["F", "2i", 0.2847, 0.8424, 0.8831], ["F", "2i", 0.2392, 0.0484, 0.2628], ["F", "2i", 0.2878, 0.6632, 0.4985], ["F", "2i", 0.2204, 0.2437, 0.6461]], "relaxed_in": "r²SCAN+rVV10", "starting_structure": "a calculated one from the Alexandria database"}, "values": {"filled_shells": {"Ag 4d": {"electrons_per_atom": 9.3, "centre_eV": -2.36, "lower_mark_eV": -4.9, "upper_mark_eV": -0.8}, "Br 4p": {"electrons_per_atom": 3.3, "centre_eV": -4.27, "lower_mark_eV": -7.3, "upper_mark_eV": -0.4}, "F 2p": {"electrons_per_atom": 5.5, "centre_eV": -3.53, "lower_mark_eV": -6.2, "upper_mark_eV": -1.4}}, "shares_within_0.3_eV_of_the_valence_band_top_percent": {"F 2p": 43, "Ag 4d": 29, "Br 4p": 26, "the rest": 2}, "shares_within_0.3_eV_of_the_conduction_band_bottom_percent": {"Ag 4d": 55, "F 2p": 37, "Br 4p": 3, "the rest": 4}, "shares_of_the_highest_filled_state_percent": {"F 2p": 46, "Ag 4d": 38, "Br 4p": 13, "the rest": 3}, "shares_of_the_lowest_empty_state_percent": {"Ag 4d": 60, "F 2p": 35, "Br 4p": 2, "the rest": 3}}, "ground_state": {"method": "r²SCAN+rVV10", "program": "our DFT code", "energy_above_hull_meV_per_atom": 26, "magnetic_order": "antiferromagnetic"}, "notes_on_the_results": {"notes": ["The remaining notes are on the crystal's structure and ground state.", "The crystal's relaxation moved far from the starting structure."]}, "run_times": {"this_property": ["Our DFT code, r²SCAN+rVV10 single point with density of states (28 atoms, 90 k-points, 440-point k-mesh for the density of states, spin-polarised): 82 s on 16 vCPUs (AMD EPYC)."]}}